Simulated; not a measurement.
{"formula": "C17H18N2O", "space_group": "P-1", "property": "electric field gradients and quadrupole couplings", "method": {"name": "r²SCAN+rVV10", "program": "dft", "known_error": "In our tests on 74 crystals, 83 quadrupole couplings of various elements lay typically 10% from the measured ones, and within 25% four times in five, though small ones can be far off."}, "notes": ["The gradients are for atoms at rest. Vzz is the tensor's principal value of largest size. A coupling is the size of eQVzz/h, for the isotope's tabulated quadrupole moment Q (Stone, IAEA, INDC(NDS)-0833, 2021). A site's number counts its element's sites in the structure's order.", "Our tests had no ²H, and no ¹⁴N in a molecule. Where water or a CH₃, NH₃ or NH₄ group turns, a measured coupling is an average, and can be far smaller.", "The remaining notes are on the crystal's structure and ground state.", "In a crystal of molecules, the gap in r²SCAN+rVV10 was typically 35 to 45% narrower than by G₀W₀ in our tests."], "caution": "Some of these results are doubtful; see the notes after them.", "values": {"sites": {"C1": {"Vzz_1e21_V_per_m2": 2.54, "asymmetry": 0.34}, "C2": {"Vzz_1e21_V_per_m2": 5.22, "asymmetry": 0.15}, "C3": {"Vzz_1e21_V_per_m2": 3.49, "asymmetry": 0.02}, "C4": {"Vzz_1e21_V_per_m2": -2.28, "asymmetry": 0.66}, "C5": {"Vzz_1e21_V_per_m2": 2.44, "asymmetry": 0.3}, "C6": {"Vzz_1e21_V_per_m2": 2.69, "asymmetry": 0.46}, "C7": {"Vzz_1e21_V_per_m2": 2.52, "asymmetry": 0.53}, "C8": {"Vzz_1e21_V_per_m2": 0.72, "asymmetry": 0.43}, "C9": {"Vzz_1e21_V_per_m2": 2.37, "asymmetry": 0.37}, "C10": {"Vzz_1e21_V_per_m2": 0.7, "asymmetry": 0.69}, "C11": {"Vzz_1e21_V_per_m2": 2.68, "asymmetry": 0.19}, "C12": {"Vzz_1e21_V_per_m2": 0.75, "asymmetry": 0.67}, "C13": {"Vzz_1e21_V_per_m2": 0.8, "asymmetry": 0.87}, "C14": {"Vzz_1e21_V_per_m2": 2.52, "asymmetry": 0.28}, "C15": {"Vzz_1e21_V_per_m2": 3.52, "asymmetry": 0.09}, "C16": {"Vzz_1e21_V_per_m2": 3.68, "asymmetry": 0.07}, "C17": {"Vzz_1e21_V_per_m2": 3.85, "asymmetry": 0.01}, "H1": {"Vzz_1e21_V_per_m2": 2.9, "asymmetry": 0.07, "isotope": "2H", "quadrupole_coupling_size_MHz": 0.2, "highest_NQR_line_MHz": 0.154}, "H2": {"Vzz_1e21_V_per_m2": 2.7, "asymmetry": 0.03, "isotope": "2H", "quadrupole_coupling_size_MHz": 0.186, "highest_NQR_line_MHz": 0.141}, "H3": {"Vzz_1e21_V_per_m2": 2.83, "asymmetry": 0.03, "isotope": "2H", "quadrupole_coupling_size_MHz": 0.195, "highest_NQR_line_MHz": 0.148}, "H4": {"Vzz_1e21_V_per_m2": 2.83, "asymmetry": 0.04, "isotope": "2H", "quadrupole_coupling_size_MHz": 0.196, "highest_NQR_line_MHz": 0.149}, "H5": {"Vzz_1e21_V_per_m2": 2.82, "asymmetry": 0.03, "isotope": "2H", "quadrupole_coupling_size_MHz": 0.195, "highest_NQR_line_MHz": 0.148}, "H6": {"Vzz_1e21_V_per_m2": 2.85, "asymmetry": 0.03, "isotope": "2H", "quadrupole_coupling_size_MHz": 0.197, "highest_NQR_line_MHz": 0.149}, "H7": {"Vzz_1e21_V_per_m2": 2.81, "asymmetry": 0.04, "isotope": "2H", "quadrupole_coupling_size_MHz": 0.194, "highest_NQR_line_MHz": 0.147}, "H8": {"Vzz_1e21_V_per_m2": 2.84, "asymmetry": 0.04, "isotope": "2H", "quadrupole_coupling_size_MHz": 0.196, "highest_NQR_line_MHz": 0.149}, "H9": {"Vzz_1e21_V_per_m2": 2.82, "asymmetry": 0.04, "isotope": "2H", "quadrupole_coupling_size_MHz": 0.195, "highest_NQR_line_MHz": 0.148}, "H10": {"Vzz_1e21_V_per_m2": 2.8, "asymmetry": 0.04, "isotope": "2H", "quadrupole_coupling_size_MHz": 0.193, "highest_NQR_line_MHz": 0.147}, "H11": {"Vzz_1e21_V_per_m2": 2.91, "asymmetry": 0.06, "isotope": "2H", "quadrupole_coupling_size_MHz": 0.201, "highest_NQR_line_MHz": 0.154}, "H12": {"Vzz_1e21_V_per_m2": 2.8, "asymmetry": 0.03, "isotope": "2H", "quadrupole_coupling_size_MHz": 0.194, "highest_NQR_line_MHz": 0.147}, "H13": {"Vzz_1e21_V_per_m2": 2.79, "asymmetry": 0.03, "isotope": "2H", "quadrupole_coupling_size_MHz": 0.193, "highest_NQR_line_MHz": 0.146}, "H14": {"Vzz_1e21_V_per_m2": 2.82, "asymmetry": 0.04, "isotope": "2H", "quadrupole_coupling_size_MHz": 0.195, "highest_NQR_line_MHz": 0.148}, "H15": {"Vzz_1e21_V_per_m2": 2.89, "asymmetry": 0.08, "isotope": "2H", "quadrupole_coupling_size_MHz": 0.2, "highest_NQR_line_MHz": 0.154}, "H16": {"Vzz_1e21_V_per_m2": 2.76, "asymmetry": 0.03, "isotope": "2H", "quadrupole_coupling_size_MHz": 0.191, "highest_NQR_line_MHz": 0.144}, "H17": {"Vzz_1e21_V_per_m2": 2.87, "asymmetry": 0.03, "isotope": "2H", "quadrupole_coupling_size_MHz": 0.198, "highest_NQR_line_MHz": 0.15}, "H18": {"Vzz_1e21_V_per_m2": 2.81, "asymmetry": 0.02, "isotope": "2H", "quadrupole_coupling_size_MHz": 0.194, "highest_NQR_line_MHz": 0.147}, "O": {"Vzz_1e21_V_per_m2": -18.1, "asymmetry": 0.3, "isotope": "17O", "quadrupole_coupling_size_MHz": 11.2, "highest_NQR_line_MHz": 3.3}, "N1": {"Vzz_1e21_V_per_m2": -10.2, "asymmetry": 0.35, "Vzz_axis": "at 59° to its shortest bond (to C)", "isotope": "14N", "quadrupole_coupling_size_MHz": 5.06, "highest_NQR_line_MHz": 4.23}, "N2": {"Vzz_1e21_V_per_m2": -8.69, "asymmetry": 0.16, "Vzz_axis": "at 58° to its shortest bond (to C)", "isotope": "14N", "quadrupole_coupling_size_MHz": 4.29, "highest_NQR_line_MHz": 3.4}}}, "structure": {"cell": {"a": 6.423, "b": 7.937, "c": 14.802, "alpha": 104.23, "beta": 94.86, "gamma": 109.53}, "sites": [["C", "2i", 0.0044, 0.3311, 0.1579], ["C", "2i", 0.0258, 0.29, 0.488], ["C", "2i", 0.0383, 1.0033, 0.2622], ["C", "2i", 0.0604, 0.1714, 0.1502], ["C", "2i", 0.1024, 0.454, 0.1075], ["C", "2i", 0.1099, 0.1323, 0.6951], ["C", "2i", 0.141, 0.2694, 0.5747], ["C", "2i", 0.1553, 0.6329, 0.7789], ["C", "2i", 0.2097, 0.1345, 0.0909], ["C", "2i", 0.2243, 0.8028, 0.5377], ["C", "2i", 0.2497, 0.4191, 0.0484], ["C", "2i", 0.2649, 0.9618, 0.0775], ["C", "2i", 0.2836, 0.0838, 0.3031], ["C", "2i", 0.3006, 0.26, 0.0402], ["C", "2i", 0.3399, 0.2253, 0.7324], ["C", "2i", 0.3715, 0.3651, 0.6059], ["C", "2i", 0.4717, 0.3425, 0.6867], ["H", "2i", 0.0588, 0.5766, 0.1137], ["H", "2i", 0.0808, 0.5976, 0.7042], ["H", "2i", 0.1259, 0.8463, 0.0863], ["H", "2i", 0.204, 0.5194, 0.7898], ["H", "2i", 0.2792, 0.9492, 0.539], ["H", "2i", 0.2806, 0.7886, 0.6059], ["H", "2i", 0.2992, 0.9187, 0.0063], ["H", "2i", 0.3087, 0.1288, 0.3802], ["H", "2i", 0.3065, 0.7582, 0.7927], ["H", "2i", 0.2988, 0.7351, 0.4832], ["H", "2i", 0.319, 0.5128, 0.007], ["H", "2i", 0.3708, 0.2008, 0.2772], ["H", "2i", 0.357, -0.0234, 0.2845], ["H", "2i", 0.3501, 0.5831, 0.2859], ["H", "2i", 0.4088, 0.2276, -0.0083], ["H", "2i", 0.4139, 0.9846, 0.1279], ["H", "2i", 0.4095, 0.2041, 0.796], ["H", "2i", 0.4686, 0.4557, 0.5682], ["O", "2i", 0.1363, 0.3814, 0.4413], ["N", "2i", 0.0125, 0.1562, 0.6184], ["N", "2i", 0.057, 0.9547, 0.8038]], "relaxed_in": "r²SCAN+rVV10", "starting_structure": "a measured one from the Crystallography Open Database"}, "ground_state": {"method": "r²SCAN+rVV10", "program": "dft", "energy_above_hull_meV_per_atom": 165, "magnetic_order": "none"}, "notes_on_the_results": {"notes": ["By Löwdin's projections, N1's p orbital along the axis of Vzz holds 1.62 electrons, and the two across it 1.14 each on average; N2's p orbital along the axis of Vzz holds 1.59 electrons, and the two across it 1.16 each on average. These counts move charge from anions to cations, so they compare only between sites with like neighbours, and to about 0.03 electron. In our tests such counts followed large changes of a gradient, but not always those of about 10%.", "Where the asymmetry is near 1, Vzz's sign and axis say little.", "The remaining notes are on the crystal's structure and ground state.", "Its volume ends 8% smaller and its cell's c ends 8% shorter than in the measured structure from which it began. The calculation leaves out thermal and zero-point expansion."]}, "run_times": {"this_property": ["r²SCAN+rVV10 single point with electric field gradients (76 atoms, 72 k-points): 48 s on 16 vCPUs (Intel Xeon).", "r²SCAN+rVV10 single point (76 atoms, 72 k-points): 88 s on 16 vCPUs (Intel Xeon).", "Together these used 36 vCPU-minutes."]}}